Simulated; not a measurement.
{"formula": "Ba3InSe4Br", "space_group": "I4/mcm", "property": "lattice thermal conductivity", "of": {"temperature_K": 300}, "method": {"name": "the phonons' Boltzmann equation with three-phonon, four-phonon and isotope scattering, and wave-like tunnelling between branches, on forces from r²SCAN+rVV10", "program": "The DFT code, phono3py 4.13 and FourPhonon 1.3, with our own scripts for the force constants", "known_error": "In our test of r²SCAN near 300 K on 7 crystals with such strongly damped phonons, it was typically a factor of 1.4 from the measured value, and mostly too low."}, "notes": ["The crystal is taken as perfectly ordered, and any mixing of its elements on one kind of site, as in a solid solution, would usually lower the conductivity, and greatly if their masses differ widely.", "The conductivity is a mean over directions, for the perfect lattice as it is at 0 K, whether or not that survives to this temperature.", "The force constants were fitted to the forces in 66 randomly displaced supercells, with Born charges found by perturbation theory with r²SCAN.", "The strongest bonds set the cubic forces' share, which says little of a loosely held atom.", "The carriers' medians are weighted by the heat that each mode carries, and that of the free path needn't be the product of the other two. These medians follow whichever modes still carry the heat, so more scattering can raise them.", "Branches are counted from the lowest at each wavevector.", "The phonons' mesh has 490 wavevectors, and a listed mode's share of the heat is that of all its equivalent wavevectors together. The modes nearest Γ also stand for the longer waves that the mesh misses, so their shares, and those of the lowest frequencies, depend on the mesh. The four-phonon rates are sampled at random, so the lifetime and share of a mode that is scattered mostly that way can be far off.", "Tunnelling between branches is in the conductivity, and is left out of the shares of the heat and of the medians.", "An element's sites are numbered in the order in which the structure lists them.", "Wavevectors q are in the reciprocal axes of the conventional cell.", "The remaining notes are on the crystal's structure and ground state.", "The gap in r²SCAN+rVV10 is typically 20 to 30% too narrow, by our tests."], "caution": "Some of these results are doubtful; see the notes after them.", "structure": {"cell": {"a": 8.663, "c": 14.992}, "sites": [["Ba", "4a", 0, 0, 0.25], ["Ba", "8h", 0.1506, 0.6506, 0], ["In", "4b", 0, 0.5, 0.25], ["Se", "16l", 0.1614, 0.6614, 0.3578], ["Br", "4c", 0, 0, 0]], "relaxed_in": "r²SCAN+rVV10", "starting_structure": "a calculated one from the Open Quantum Materials Database"}, "values": {"conductivity_W_per_m_K": 0.52, "conductivity_by_axis_W_per_m_K": {"a": 0.52, "b": 0.52, "c": 0.53}, "isotopically_pure_conductivity_W_per_m_K": 0.53, "conductivity_in_100_nm_grains_W_per_m_K": 0.48, "frequency_below_which_heat_is_carried_in_100_nm_grains_cm-1": {"50%": 43, "90%": 125}, "percent_of_heat_by_the_lowest_three_branches_in_100_nm_grains": 44, "lattice_thermal_diffusivity_mm2_per_s": 0.4, "isochoric_heat_capacity_MJ_per_m3_K": 1.29, "heat_carriers": {"median_free_path_nm": 3.0, "median_speed_km_per_s": 1.4, "median_lifetime_ps": 2.6, "percent_of_heat_capacity_that_carries_half_the_heat": 1.6}, "frequency_below_which_heat_is_carried_cm-1": {"50%": 37, "90%": 121}, "percent_of_heat_by_frequency_cm-1": {"0 to 25": 37, "25 to 50": 22, "50 to 75": 12, "75 to 100": 12, "100 to 125": 8, "125 to 150": 3, "150 to 175": 0, "175 to 200": 0, "200 to 225": 0, "225 to 250": 5, "over 250": 1}, "percent_of_heat_by_branch": {"1": 20, "2": 13, "3": 18, "4": 4, "5": 2, "6": 1, "7 to 54": 42}, "modes_that_carry_the_most_heat": [{"branch": 1, "at": "q = (1/7, 0, 0)", "equivalent_wavevectors": 4, "frequency_cm-1": 11, "speed_km_per_s": 2.0, "lifetime_ps": 31, "percent_of_heat": 4.8}, {"branch": 3, "at": "q = (1/7, 0, 0)", "equivalent_wavevectors": 4, "frequency_cm-1": 18, "speed_km_per_s": 3.2, "lifetime_ps": 11, "percent_of_heat": 4.2}, {"branch": 3, "at": "q = (0, 0, 1/5)", "equivalent_wavevectors": 2, "frequency_cm-1": 16, "speed_km_per_s": 3.5, "lifetime_ps": 25, "percent_of_heat": 4.2}, {"branch": 1, "at": "q = (1/7, 0, 1/5)", "equivalent_wavevectors": 8, "frequency_cm-1": 13, "speed_km_per_s": 1.8, "lifetime_ps": 15, "percent_of_heat": 2.8}, {"branch": 3, "at": "q = (1/7, 1/7, 0)", "equivalent_wavevectors": 4, "frequency_cm-1": 26, "speed_km_per_s": 3.2, "lifetime_ps": 8.6, "percent_of_heat": 2.7}, {"branch": 2, "at": "q = (1/7, 1/7, 1/5)", "equivalent_wavevectors": 8, "frequency_cm-1": 17, "speed_km_per_s": 1.9, "lifetime_ps": 10, "percent_of_heat": 1.9}, {"branch": 2, "at": "q = (1/7, 0, 0)", "equivalent_wavevectors": 4, "frequency_cm-1": 12, "speed_km_per_s": 2.1, "lifetime_ps": 12, "percent_of_heat": 1.9}, {"branch": 2, "at": "q = (1/7, 0, 1/5)", "equivalent_wavevectors": 8, "frequency_cm-1": 15, "speed_km_per_s": 2.0, "lifetime_ps": 7.5, "percent_of_heat": 1.9}], "heat_capacity_weighted_anharmonic_linewidth_percent_of_frequency": 6.2, "that_linewidth_without_four_phonon_scattering_percent": 3.5, "cubic_forces_at_classical_thermal_displacements_percent_of_harmonic": 21, "four_phonon_percent_of_heat_carrying_phonons_scattering": 24, "tunnelling_percent_of_conductivity": 38}, "ground_state": {"method": "r²SCAN+rVV10", "program": "dft", "energy_above_hull_meV_per_atom": 0, "magnetic_order": "none"}, "notes_on_the_results": {"notes": ["The conductivity would be 31% higher without four-phonon scattering, and unchanged in the relaxation-time approximation.", "Our own correction for the longest sound waves, which phono3py's mesh samples poorly, gives 8% of the conductivity.", "The grains' walls are taken to scatter every phonon. The conductivity in grains includes 0.20 W/(m K) of tunnelling, which was calculated again with the walls' scattering added to the modes' widths.", "Tunnelling isn't calculated again for the mean values without four-phonon scattering and with one isotope of each element, but is held at 0.20 W/(m K).", "By the fitted force constants, the lowest optical mode at Γ is 40 cm⁻¹, moving the atoms mostly along c, with 60% of its kinetic energy on Ba (60% on Ba1) and 36% on Br; and the lowest mode of the waves that double the cell, at the zone-boundary point q = (0, 0, 1), is 14 cm⁻¹, with 56% of its kinetic energy on Br and 37% on Se. Under 40 cm⁻¹ the fit can be off by tens of cm⁻¹, and can hide a weak instability. A mode can be low because its atoms are heavy, so these shares needn't show which atom is held most loosely.", "At 300 K its phonons are strongly damped. Heat then also shifts their frequencies, which is left out, and can change the value by a third or more.", "A separate calculation of its harmonic spectrum, by frozen waves, found no imaginary mode at its own wavevectors."]}, "run_times": {"this_property": ["Drawing of randomly displaced supercells: 2 s on 4 vCPUs (AMD EPYC).", "r²SCAN+rVV10 single point, 70 runs: from 8 s (54 atoms, 2 k-points) to 36 s (90 atoms, 4 k-points) on 16 vCPUs (AMD EPYC), summing to 21 min.", "r²SCAN DFPT permittivity and Born charges with their ground state (18 atoms, 32 k-points, further k-points of its own for the field's response): 26 s on 16 vCPUs (AMD EPYC).", "phono3py and FourPhonon, phonon Boltzmann transport with three-phonon scattering and randomly sampled four-phonon processes, after a fit of force constants to given forces (18 atoms, 490 three-phonon q-points): 4.3 min on 16 vCPUs (Intel Xeon).", "Together these used 6.9 vCPU-hours."]}}